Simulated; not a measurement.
{"formula": "WRu3", "space_group": "P6_3/mmc", "property": "surface energy and work function", "of": {"face": "(1 0 -1 0)", "termination": "2 Ru, with WRu at 0.79 Å beneath it as cut"}, "method": {"name": "r²SCAN on a slab", "program": "dft", "known_error": "In our r²SCAN tests, work functions were 0.2 eV too low on average and up to 0.7 (37 faces of 16 crystals), and five elements' mean surface energies within 21% of measurement; compounds' are untested."}, "notes": ["The surface stress is rough: in our test on one face of a metal, it went from 0.8 to 1.9 N/m with the mesh and the thickness.", "The cut breaks 33.7 Ru–Ru (2.68 to 2.73 Å) and 16.9 W–Ru (2.73 Å) bonds per nm², for the two new faces together.", "The slab is bare and stoichiometric. A learned potential (PET-OMat) chose its cut and starting positions, from which r²SCAN relaxed it. A reconstruction may have been missed, and no other thickness was tried.", "The values leave out spin–orbit coupling."], "structure": {"cell": {"a": 5.468, "c": 4.338}, "sites": [["W", "2c", "1/3", "2/3", 0.25], ["Ru", "6h", 0.8333, 0.6666, 0.25]], "relaxed_in": "r²SCAN", "starting_structure": "a calculated one from the Materials Project", "slab": {"atoms": 24, "thickness_A": 14.2, "surface_cell": {"a": 4.34, "b": 5.47, "gamma": 90.0}}}, "values": {"surface_energy_J_per_m2": 2.73, "work_function_eV": 4.76, "tensile_surface_stress_averaged_over_directions_N_per_m": 3.0, "outer_atoms_move_out_from_slab_middle_A": {"Ru": -0.1}}, "ground_state": {"method": "r²SCAN", "program": "dft", "energy_above_hull_meV_per_atom": 0, "magnetic_order": "none"}, "run_times": {"this_property": ["The learned potential PET-OMat, first guess at the structure, which DFT may not use (8 atoms): 7 s on 4 vCPUs (Intel Xeon).", "The learned potential PET-OMat, screening and relaxations of candidate slabs, 3 runs (at most 112 atoms): from 24 s (1 face) to 76 s (12 faces) on 16 vCPUs, summing to 2.6 min.", "r²SCAN relaxation in a fixed cell (24 atoms, 49 k-points, cell with vacuum, 5 steps): 43 s on 4 vCPUs (Intel Xeon 6975P-C).", "r²SCAN relaxation in a fixed cell (24 atoms, 63 k-points, cell with vacuum, 7 steps): 4 s on one H100 GPU.", "r²SCAN relaxation in a fixed cell, 2 runs (32 atoms, 49 k-points, cell with vacuum, 6 steps): 53 to 55 s each on 16 vCPUs (AMD EPYC).", "r²SCAN single point, 5 runs: from 13 s (8 atoms, 1,500 k-points) to 60 s (8 atoms, 2,100 k-points) on 4 vCPUs, summing to 3.5 min.", "r²SCAN single point, 2 runs (32 atoms, 100 k-points, cell with vacuum): 41 to 44 s each on 16 vCPUs (AMD EPYC).", "Together these used 1.8 vCPU-hours and 4 s of an H100.", "These runs were for 4 cuts of its faces together."]}}